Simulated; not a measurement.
{"formula": "LaTa4O12", "space_group": "Im-3m", "property": "magnetic ordering temperature, exchange couplings and magnons", "method": {"name": "r²SCAN linear response, with a classical Monte Carlo", "program": "The DFT code and UppASD 6.0.2"}, "notes": ["These values belong to the calculated collinear order, which may well not be the real one, and another order would have others.", "The spins are turned slightly, with all the electrons free to relax, and the energy is mapped on E = −Σ J e·e over pairs of unit vectors, so a positive J favours parallel spins.", "The Curie–Weiss temperature is much rougher than an ordering temperature, and can have the wrong sign where couplings compete.", "A coupling's neighbours are the number of such pairs that an atom of its first site has, on average.", "The values leave out spin–orbit coupling.", "The remaining notes are on the crystal's structure and ground state.", "Without a U, r²SCAN can turn an insulating oxide or halide with moments into a metal.", "r²SCAN can give a metal moments that are too large, or that the real one lacks, and can choose the wrong order."], "caution": "Some of these results are doubtful; see the notes after them.", "values": {"curie_temperature_K": 39, "mean_field_temperature_K": 63, "curie_weiss_temperature_K": 63, "model_keeps_the_order": true, "magnon_bandwidth_meV": 599, "spin_wave_stiffness_meV_Å2": 327, "exchange_stiffness_pJ_per_m": 0.5, "mean_spins_with_what_they_induce_μB": {"O": 0.08}, "chief_couplings": [{"pair": "O–O", "distance_Å": 2.68, "neighbours": 4, "J_meV": 2.58}, {"pair": "O–O", "distance_Å": 2.9, "neighbours": 4, "J_meV": 0.66}, {"pair": "O–O", "distance_Å": 3.79, "neighbours": 2, "J_meV": 1.31}, {"pair": "O–O", "distance_Å": 3.95, "neighbours": 2, "J_meV": 0.19}, {"pair": "O–O", "distance_Å": 4.09, "neighbours": 2, "J_meV": 0.23}, {"pair": "O–O", "distance_Å": 4.64, "neighbours": 4, "J_meV": 0.21}, {"pair": "O–O", "distance_Å": 4.89, "neighbours": 8, "J_meV": -0.2}, {"pair": "O–O", "distance_Å": 4.89, "neighbours": 4, "J_meV": -0.11}, {"pair": "O–O", "distance_Å": 5.58, "neighbours": 8, "J_meV": 0.25}, {"pair": "O–O", "distance_Å": 5.58, "neighbours": 2, "J_meV": -0.03}]}, "structure": {"cell": {"a": 7.881}, "sites": [["La", "2a", 0, 0, 0], ["Ta", "8c", 0.25, 0.25, 0.25], ["O", "24h", 0, 0.2403, 0.2403]], "relaxed_in": "r²SCAN", "starting_structure": "a calculated one from the Alexandria database"}, "ground_state": {"method": "r²SCAN", "program": "dft", "energy_above_hull_meV_per_atom": 104, "magnetic_order": "ferromagnetic", "kind_of_order_is_decided_in_this_method": false}, "notes_on_the_results": {"notes": ["No d or f shell in it has a moment of over 0.25 μB, so the model takes the atoms with the largest moments for its spins. Such moments needn't act as rigid spins, so its temperatures may be far off.", "An oxide or a halide without a gap is often a false metal, whose couplings can be far from the real crystal's.", "In this calculation it is a metal.", "All of one atom's couplings add up to: O +16.4 meV. The model fades them out between 12 and 24 Å, and each sum is of the faded ones, though the chief couplings are given whole.", "In the model this order is stable against every small turn, so no spiral, canting or other order lies lower.", "Moments this small change their size as they turn, which the model leaves out, so the temperatures may be wrong by a factor of two or more.", "The magnons are from linear spin-wave theory without anisotropy. The higher magnons would be broadened by the electrons' spin flips. The model holds these small moments at a fixed size, so its magnons may be far off.", "The response is on a k-mesh of 512 points, with a smearing of 0.1 eV.", "A metal's distant couplings converge slowly. In our test on 142 metals of up to 16 atoms, by the force theorem, a k-mesh 1.5 times as fine, with the couplings faded out by 36 Å, changed the mean-field temperature by a median 1%. It changed those stiffnesses and magnon speeds that we would give as values by a median 3%, and one in ten by over 14%, and it reversed the order's stability against small turns in 9 of the metals.", "The remaining notes are on the crystal's structure and ground state.", "The magnetic order is undecided, since the lowest states are too close to rank with confidence."]}, "run_times": {"this_property": ["r²SCAN single point (17 atoms, 4×4×4 k-mesh, spin-polarised, light settings): 13 s on 4 vCPUs (AMD EPYC).", "r²SCAN single point with exchange couplings (17 atoms, 8×8×8 k-mesh, spin-polarised): 6.3 min on 8 vCPUs (Intel Xeon).", "UppASD, classical Heisenberg Monte Carlo temperature scan with the model's ground state and spin waves (12 spins and 17,112 couplings per cell, supercells of some thousands of spins): 4.7 min on 4 vCPUs (Intel Xeon).", "Together these used 70 vCPU-minutes."]}}